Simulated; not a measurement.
{"material": "amorphous Y₄₃Hf₂₄Zr₂₃Al₁₀ oxide", "family": "amorphous high-κ oxides", "design": {"base": "Y", "second": "Al", "second_percent": 10, "third": "Hf", "third_percent": 24, "fourth": "Zr", "fourth_percent": 23, "nitrogen": 0}, "nominal_atomic_percent": {"Al": 3.66, "Hf": 8.78, "O": 63.44, "Y": 15.72, "Zr": 8.41}, "method": "One cell of this glass, which learned potentials quenched from the melt and DFT then relaxed. One cell's values scatter about the glass's. Springs kept the hot anions from pairing. So fast a quench leaves more disorder than a real glass has, and the composition may really crystallise or unmix. VASP then calculated the cells in r²SCAN+rVV10 at one k-point, without spin. A cell counts as relaxed if no force is over 0.15 eV/Å. A learned potential proposes how the ions follow a strain or a field, and directions in which it slides are pinned. That can leave one cell's modulus a fifth too high. The moduli are Voigt's averages, an upper bound. Neighbours are counted within 1.32 times the cation's usual distance to its three nearest anions, and their means are over the cations. The mean bond length averages each kind of bond's median. The formation energy is from the elements' crystals and molecules, whose runs had their own cutoff and k-meshes, with no correction. The electrons' responses are plain r²SCAN's. The spectrum is of independent electrons on a finer mesh, with the empty bands raised by HSE06's shift. Tauc's line is fitted where α is 30,000 to 200,000 per cm, and no gap is given where it ends well below the cells' lowest transitions. The index is at 633 nm, from ε∞ in a finite field, with that spectrum's dispersion.", "check_against_measurements": {"summary": "Against measurements on dense films and bulk glasses of oxides and oxynitrides, this method's mean error, and its root-mean-square error in a change, were: density 1% low and 5% (45 cases); Young's modulus 18% low and 21% (29 cases); index 1% high and 3% (34 cases); dielectric constant κ 3% low and 37% (76 cases); Tauc gap 13% low and 23% (31 cases, and 1 with no value). Over amorphous materials of all sorts, they were 1% high and 2% for 50 bond lengths, and 1% high and 13% for 53 coordination numbers. No formation energy or thermal conductivity was compared.", "properties": {"density": {"bar": "met", "least_change_taken_as_resolved": "12%"}, "Young's modulus": {"bar": "missed, with an error in a change of 21% (23% among films), against a bar of 11% and 64% for predicting no change", "least_change_taken_as_resolved": "26%"}, "refractive index": {"bar": "missed, with an error in a change of 4.1% among films, against a bar of 3.5% and 19% for predicting no change", "least_change_taken_as_resolved": "7%"}, "dielectric constant κ": {"bar": "missed, with an error in a change of 37% (45% among films), against a bar of 15% and 90% for predicting no change", "least_change_taken_as_resolved": "57%"}, "Tauc gap": {"bar": "missed, with an error in a change of 23%, against a bar of 9% and 39% for predicting no change", "least_change_taken_as_resolved": "26%"}, "mean bond length": {"bar": "missed, with an error in a change of 2.7% among films, against a bar of 2% and 22% for predicting no change", "least_change_taken_as_resolved": "4%"}, "mean coordination number": {"bar": "missed, with an error in a change of 13% (15% among films), against a bar of 10% and 69% for predicting no change", "least_change_taken_as_resolved": "17%"}}}, "atoms_in_the_cell": {"Al": 3, "Hf": 9, "O": 63, "Y": 15, "Zr": 9}, "density_g_per_cm3": 6.463, "youngs_modulus_gpa": 141.08, "mean_coordination": 6.472, "mean_bond_length_angstrom": 2.185, "formation_energy_ev_per_atom": -3.775, "bulk_modulus_gpa": 134.776, "shear_modulus_gpa": 53.216, "failures": [], "structure_from_the_learned_potential": {"cubic_cell_side_angstrom": 10.817, "positions_angstrom": {"Al": [[6.911, 7.981, 8.541], [8.968, 6.866, 6.821], [7.083, 10.594, 2.699]], "Hf": [[3.564, 5.135, 3.652], [1.579, 7.74, 3.697], [6.823, 4.733, 1.644], [7.918, 2.435, 7.751], [5.332, 0.595, 8.264], [0.045, 1.404, 5.785], [9.64, 2.822, 10.523], [2.312, 2.062, 3.499], [6.795, 8.292, 1.031]], "O": [[10.267, 3.146, 4.676], [10.8, 1.312, 9.947], [10.352, 6.491, 8.096], [9.656, 10.58, 5.282], [7.149, 2.86, 5.983], [4.599, 8.711, 5.662], [8.536, 1.022, 2.961], [7.528, 7.913, 5.324], [4.955, 8.259, 0.341], [5.727, 3.47, 0.255], [8.918, 5.092, 2.235], [8.803, 5.49, 5.59], [1.92, 4.71, 7.169], [0.984, 0.043, 7.126], [5.928, 1.147, 2.261], [7.607, 6.344, 7.971], [2.133, 9.127, 2.18], [2.873, 1.736, 1.595], [8.051, 2.992, 1.059], [8.202, 3.983, 9.144], [5.157, 4.808, 6.999], [6.714, 5.928, 10.765], [1.979, 2.002, 5.647], [0.263, 6.028, 3.425], [2.389, 7.388, 10.398], [4.018, 4.888, 9.5], [1.802, 8.928, 5.263], [2.669, 2.181, 8.87], [8.189, 9.128, 2.814], [4.079, 3.361, 4.579], [0.278, 9.35, 9.336], [0.639, 0.889, 3.656], [10.314, 7.39, 5.675], [3.698, 0.584, 3.852], [1.912, 4.019, 3.136], [10.559, 3.057, 1.61], [2.485, 10.141, 10.555], [7.043, 3.681, 3.487], [5.295, 7.059, 8.498], [2.175, 4.711, 0.423], [7.945, 8.154, 10.116], [10.295, 10.066, 0.96], [7.314, 10.355, 0.758], [5.602, 9.326, 2.539], [8.555, 8.677, 7.589], [5.87, 2.643, 8.518], [4.892, 0.847, 10.349], [6.881, 6.84, 2.522], [10.597, 4.539, 10.241], [8.157, 1.391, 9.747], [3.477, 10.478, 8.074], [2.395, 6.208, 4.998], [10.753, 6.87, 0.597], [4.698, 1.259, 6.442], [2.388, 7.579, 7.839], [6.654, 10.494, 4.565], [10.624, 8.514, 3.193], [2.779, 6.602, 2.426], [9.833, 2.194, 7.271], [7.306, 0.497, 7.344], [5.989, 9.526, 8.608], [5.121, 6.283, 4.616], [4.856, 4.932, 2.134]], "Y": [[3.949, 6.257, 0.6], [3.923, 6.714, 6.589], [0.566, 8.579, 7.148], [9.038, 6.085, 9.836], [3.551, 2.962, 10.721], [3.834, 10.54, 1.634], [1.53, 5.689, 9.098], [9.08, 10.179, 9.936], [3.859, 8.682, 9.244], [0.37, 5.121, 5.525], [9.055, 7.04, 3.604], [5.695, 1.804, 4.47], [3.485, 3.175, 6.975], [3.134, 10.516, 5.831], [6.756, 4.881, 5.409]], "Zr": [[5.952, 4.878, 8.964], [1.593, 0.452, 9.074], [0.553, 5.014, 1.588], [6.596, 1.59, 0.36], [7.97, 9.935, 6.035], [5.86, 8.213, 4.227], [10.063, 10.379, 2.907], [9.046, 3.054, 3.058], [1.036, 8.668, 0.46]]}}, "structure_relaxed_by_dft": {"cubic_cell_side_angstrom": 10.761, "positions_angstrom": {"Al": [[6.873, 7.925, 8.501], [8.907, 6.839, 6.75], [7.042, 10.527, 2.689]], "Hf": [[3.539, 5.11, 3.632], [1.56, 7.699, 3.683], [6.781, 4.701, 1.628], [7.889, 2.436, 7.712], [5.309, 0.598, 8.217], [0.05, 1.389, 5.761], [9.593, 2.806, 10.477], [2.312, 2.057, 3.489], [6.763, 8.228, 1.032]], "O": [[10.22, 3.121, 4.66], [10.738, 1.303, 9.89], [10.306, 6.428, 8.001], [9.613, 10.508, 5.252], [7.133, 2.848, 5.939], [4.565, 8.656, 5.656], [8.473, 1.007, 2.96], [7.485, 7.828, 5.338], [4.918, 8.257, 0.353], [5.722, 3.477, 0.195], [8.886, 5.059, 2.191], [8.783, 5.439, 5.549], [1.953, 4.706, 7.122], [0.962, 0.041, 7.098], [5.891, 1.138, 2.25], [7.559, 6.305, 7.909], [2.131, 9.098, 2.184], [2.854, 1.73, 1.583], [8.0, 2.966, 1.064], [8.146, 3.978, 9.112], [5.152, 4.781, 6.96], [6.67, 5.945, 10.732], [1.98, 1.985, 5.634], [0.261, 5.983, 3.416], [2.368, 7.357, 10.353], [3.966, 4.871, 9.426], [1.765, 8.91, 5.223], [2.655, 2.183, 8.832], [8.135, 9.061, 2.805], [4.043, 3.336, 4.55], [0.275, 9.286, 9.294], [0.64, 0.886, 3.648], [10.243, 7.385, 5.594], [3.693, 0.58, 3.831], [1.882, 4.006, 3.118], [10.502, 3.012, 1.604], [2.464, 10.095, 10.511], [6.996, 3.674, 3.466], [5.261, 7.012, 8.499], [2.166, 4.695, 0.435], [7.906, 8.111, 10.058], [10.217, 10.05, 0.946], [7.27, 10.292, 0.752], [5.572, 9.27, 2.536], [8.543, 8.626, 7.56], [5.833, 2.637, 8.446], [4.866, 0.843, 10.286], [6.829, 6.78, 2.533], [10.552, 4.509, 10.18], [8.106, 1.391, 9.693], [3.457, 10.44, 8.034], [2.371, 6.186, 4.976], [10.679, 6.837, 0.578], [4.698, 1.244, 6.395], [2.368, 7.555, 7.803], [6.621, 10.419, 4.548], [10.571, 8.44, 3.073], [2.782, 6.588, 2.42], [9.808, 2.223, 7.25], [7.309, 0.5, 7.321], [5.978, 9.473, 8.532], [5.077, 6.236, 4.594], [4.805, 4.867, 2.095]], "Y": [[3.933, 6.24, 0.585], [3.884, 6.65, 6.575], [0.541, 8.536, 7.109], [9.01, 6.058, 9.77], [3.535, 2.962, 10.682], [3.821, 10.476, 1.613], [1.537, 5.652, 9.059], [9.024, 10.12, 9.849], [3.828, 8.646, 9.201], [0.366, 5.086, 5.522], [9.009, 6.987, 3.572], [5.671, 1.795, 4.444], [3.493, 3.157, 6.954], [3.118, 10.466, 5.798], [6.729, 4.875, 5.38]], "Zr": [[5.924, 4.848, 8.931], [1.586, 0.454, 9.03], [0.534, 4.982, 1.59], [6.571, 1.57, 0.366], [7.929, 9.875, 6.018], [5.827, 8.16, 4.218], [10.021, 10.325, 2.9], [8.992, 3.03, 3.056], [1.003, 8.637, 0.478]]}}, "run_times": ["melt and quench on the learned potential PET-MAD-S 1.6 (with VASP's single points, to correct its pressure), 6 runs (98 to 101 atoms): 7,860 to 15,168 s each on 4 vCPUs (AMD EPYC).", "r²SCAN+rVV10 relaxation in VASP, 6 runs (98 to 101 atoms): 376 to 578 s each on 16 vCPUs (AMD EPYC).", "r²SCAN response to a field in VASP, 4 runs (98 to 101 atoms): 1,088 to 2,977 s each on 16 vCPUs (AMD EPYC, Intel Xeon).", "r²SCAN+rVV10 force constants in VASP, 4 runs (98 to 101 atoms): 642 to 728 s each on 16 vCPUs (AMD EPYC, Intel Xeon).", "r²SCAN+rVV10 elastic constants in VASP, 6 runs (98 to 101 atoms): 696 to 1,882 s each on 16 vCPUs (AMD EPYC, Intel Xeon).", "HSE06 levels in VASP, 4 runs (98 to 101 atoms): 213 to 429 s each on 16 vCPUs (AMD EPYC, Intel Xeon).", "r²SCAN optical spectrum in VASP, 4 runs (98 to 101 atoms): 636 to 1,090 s each on 16 vCPUs (AMD EPYC, Intel Xeon)."]}